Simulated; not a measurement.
{"material": "amorphous Si₁O₁.₇₁N₀.₁₉ on In₂AsP", "family": "amorphous insulators on silicon, germanium and other cubic channels", "design": {"channel": "In2AsP", "host": "Si", "guest": null, "share": 0.5, "nitrogen": 0.1}, "what": "one periodic stack of amorphous Si₁O₁.₇₁N₀.₁₉ and In₂AsP(001), with two interfaces", "formula": "In48As20N12O110P20Si58", "method": "A stack is periodic, with two abrupt interfaces on In₂AsP(001), and has no native oxide, interlayer, hydrogen or fixed charge. Both of the channel's faces end in In. The insulator has just enough extra anions to take the electrons of the faces' cut bonds. The channel is an unstrained, ordered cell of eight atoms, and not a random alloy. The insulator was melted and quenched between the faces by the learned potential PET-MAD, with every mass set to 25 u, under restraints that keep the channel whole, its back bonds free of anions, the anions apart and the film unpolarised. Then r²SCAN relaxed it for up to about eight steps at one k-point, with the channel's inner planes held, and lined up the two sides by the potentials at their atoms. The insulator's edges are medians over 6 cells of the glass alone, which PET-MAD quenched and r²SCAN relaxed. They are from PBE0 with 1/ε∞ of exact exchange, in one snapshot of PET-MAD's zero-point and 300 K vibrations. The channel's edges are HSE06's at r²SCAN's lattice, with the valence edge raised as spin–orbit coupling raises r²SCAN's. The code is our DFT code, but for the channel's lattice and spin–orbit shift and the glass's ε∞, which are VASP's.", "check_against_measurements": {"summary": "This method failed its check, against internal photoemission from one group on 12 channels and photoemission from seven groups on silicon. Between channels, a change in the insulator's conduction edge over the channel's valence edge was 0.68 eV off (root mean square), where 0.5 was allowed and predicting no change gives 0.70. A change of insulator was 0.69 eV off for electrons, against 0.64, and 0.87 for holes, against 0.92. Without silica, both were about twice as far off as predicting no change. Against internal photoemission, the conduction edges of insulators other than silica lay 0.5 eV too low on silicon, on average, and 0.5 eV too high on germanium. Barriers for holes were 0.7 eV too high on average, and Al₂O₃'s and HfO₂'s on silicon 0.9 to 2.3 eV too high. Nine of the alloy channels weren't compared, SiGe among them. The channel's gap, which the barrier for electrons subtracts, is unchecked, as are the density, the permittivity and the bonds.", "properties": {}}, "caveats": ["The potential feels no long-range field, and it sets where the ions near the interface end up, and so the interface's dipole. Melting eight pairs again in r²SCAN moved their mean barriers by up to 0.7 eV, and the standard errors leave that out.", "A stack has a gap if r²SCAN gives it over 0.3 eV at its one k-point. The others are averaged in, and the mean is unsound if they are the majority.", "By our own rule, a cell is partly crystallised if its cations' strongest Bragg peak is over half a perfect crystal's. Glassy ones have 0.15 to 0.4 of it, and some lie between.", "The hybrid's gaps of these glasses can miss those of real films by about 2 eV either way. Silica's is 9.9 eV against a measured 8.9 (Afanas'ev and Stesmans, 2000)."], "this_stack": {"electron_barrier_ev": 4.846, "hole_barrier_ev": 2.957, "r2scan_gap_at_one_k_point_ev": 0.353}, "mean_of_all_stacks": {"electron_barrier_ev": 4.874, "hole_barrier_ev": 2.929, "percent_with_a_gap": 50.0}, "partly_crystallised": false, "strongest_bragg_peak_of_the_cations": 0.161, "mean_atom_of_the_channel_faces": {"bonds_to_insulator_anions": 2.188, "bonds_to_insulator_cations": 0.25, "bonds_along_the_face": 0.0, "share_with_under_four_bonds": 0.125}, "largest_force_left_ev_angstrom": 0.047, "quench_ps": 13.8, "structure_from_learned_potential": {"lattice_angstrom": [[12.012, 0.0, 0.0], [0.0, 12.012, 0.0], [0.0, 0.0, 33.95]], "sites_fractional": [["In", 0.9371, 0.0074, 0.439], ["In", 0.2251, 0.2148, 0.4327], ["In", 0.9705, 0.4821, 0.4286], ["In", 0.2412, 0.7754, 0.4355], ["In", 0.5061, 0.0029, 0.4379], ["In", 0.7589, 0.2967, 0.45], ["In", 0.5259, 0.5476, 0.4444], ["In", 0.7507, 0.7854, 0.4303], ["P", 0.1252, 0.371, 0.3979], ["As", 0.3857, 0.1302, 0.3939], ["P", 0.1112, 0.9015, 0.397], ["As", 0.3739, 0.636, 0.3984], ["P", 0.6174, 0.3882, 0.4027], ["As", 0.8589, 0.1582, 0.3948], ["P", 0.6171, 0.8896, 0.3891], ["As", 0.8796, 0.6442, 0.388], ["In", 0.0069, 0.2498, 0.3505], ["In", 0.2468, 0.0022, 0.3525], ["In", 0.0204, 0.7643, 0.3508], ["In", 0.2513, 0.5038, 0.3541], ["In", 0.5135, 0.262, 0.3532], ["In", 0.7527, 0.0106, 0.3508], ["In", 0.5018, 0.7488, 0.3511], ["In", 0.744, 0.5034, 0.354], ["P", 0.125, 0.125, 0.3096], ["As", 0.375, 0.375, 0.3096], ["P", 0.125, 0.625, 0.3096], ["As", 0.375, 0.875, 0.3096], ["P", 0.625, 0.125, 0.3096], ["As", 0.875, 0.375, 0.3096], ["P", 0.625, 0.625, 0.3096], ["As", 0.875, 0.875, 0.3096], ["In", 0.004, 0.0, 0.2654], ["In", 0.246, 0.25, 0.2654], ["In", 0.004, 0.5, 0.2654], ["In", 0.246, 0.75, 0.2654], ["In", 0.504, 0.0, 0.2654], ["In", 0.746, 0.25, 0.2654], ["In", 0.504, 0.5, 0.2654], ["In", 0.746, 0.75, 0.2654], ["P", 0.125, 0.375, 0.2211], ["As", 0.375, 0.125, 0.2211], ["P", 0.125, 0.875, 0.2211], ["As", 0.375, 0.625, 0.2211], ["P", 0.625, 0.375, 0.2211], ["As", 0.875, 0.125, 0.2211], ["P", 0.625, 0.875, 0.2211], ["As", 0.875, 0.625, 0.2211], ["In", 0.004, 0.25, 0.1769], ["In", 0.246, 0.0, 0.1769], ["In", 0.004, 0.75, 0.1769], ["In", 0.246, 0.5, 0.1769], ["In", 0.504, 0.25, 0.1769], ["In", 0.746, 0.0, 0.1769], ["In", 0.504, 0.75, 0.1769], ["In", 0.746, 0.5, 0.1769], ["P", 0.125, 0.125, 0.1327], ["As", 0.375, 0.375, 0.1327], ["P", 0.125, 0.625, 0.1327], ["As", 0.375, 0.875, 0.1327], ["P", 0.625, 0.125, 0.1327], ["As", 0.875, 0.375, 0.1327], ["P", 0.625, 0.625, 0.1327], ["As", 0.875, 0.875, 0.1327], ["In", 0.0154, 0.9892, 0.0889], ["In", 0.2565, 0.2477, 0.0856], ["In", 0.001, 0.5107, 0.0883], ["In", 0.2525, 0.7418, 0.0867], ["In", 0.5076, 0.9964, 0.0858], ["In", 0.7428, 0.2514, 0.0897], ["In", 0.5089, 0.4943, 0.0868], ["In", 0.7448, 0.7512, 0.0866], ["P", 0.1326, 0.3886, 0.0468], ["As", 0.403, 0.1324, 0.0356], ["P", 0.1354, 0.8676, 0.0422], ["As", 0.3753, 0.608, 0.0406], ["P", 0.6454, 0.3824, 0.0401], ["As", 0.8652, 0.1065, 0.0529], ["P", 0.6335, 0.8808, 0.0398], ["As", 0.8815, 0.6364, 0.0403], ["In", 0.9936, 0.2538, 0.0225], ["In", 0.2417, 0.0178, 0.002], ["In", 0.9874, 0.7836, 0.9913], ["In", 0.2499, 0.4804, 0.9914], ["In", 0.5904, 0.2246, 0.9934], ["In", 0.7825, 0.0004, 0.9899], ["In", 0.529, 0.724, 0.0052], ["In", 0.7923, 0.4879, 0.9926], ["O", 0.5803, 0.8929, 0.9231], ["Si", 0.6742, 0.6036, 0.9301], ["Si", 0.7452, 0.5263, 0.7677], ["O", 0.8609, 0.86, 0.5803], ["N", 0.0535, 0.2434, 0.5939], ["O", 0.594, 0.243, 0.8005], ["Si", 0.8107, 0.5545, 0.5638], ["O", 0.7459, 0.9999, 0.5378], ["Si", 0.3254, 0.4503, 0.868], ["Si", 0.0137, 0.4395, 0.5309], ["O", 0.3718, 0.2691, 0.6061], ["O", 0.8381, 0.2874, 0.8295], ["O", 0.8391, 0.5604, 0.7331], ["Si", 0.1031, 0.5047, 0.848], ["O", 0.8049, 0.4936, 0.6567], ["O", 0.9575, 0.639, 0.6739], ["O", 0.5033, 0.8122, 0.5245], ["N", 0.1685, 0.0207, 0.9399], ["O", 0.0583, 0.501, 0.4898], ["O", 0.2824, 0.01, 0.8657], ["Si", 0.5469, 0.4145, 0.8878], ["O", 0.3214, 0.272, 0.6863], ["O", 0.467, 0.8405, 0.5996], ["N", 0.9602, 0.7572, 0.7448], ["Si", 0.2162, 0.5812, 0.7185], ["O", 0.35, 0.1523, 0.9224], ["Si", 0.9913, 0.2096, 0.5487], ["N", 0.5776, 0.0609, 0.4914], ["O", 0.0519, 0.168, 0.8009], ["O", 0.9967, 0.4664, 0.6229], ["O", 0.6642, 0.7649, 0.5811], ["Si", 0.4899, 0.9297, 0.6918], ["O", 0.6062, 0.4623, 0.6885], ["O", 0.4435, 0.7238, 0.9453], ["Si", 0.1161, 0.0515, 0.5011], ["O", 0.0186, 0.4139, 0.8322], ["Si", 0.727, 0.2091, 0.7155], ["O", 0.7848, 0.1586, 0.4843], ["N", 0.8437, 0.9697, 0.6963], ["O", 0.2877, 0.3486, 0.896], ["Si", 0.6294, 0.1204, 0.8184], ["O", 0.1047, 0.7328, 0.8935], ["O", 0.7737, 0.9485, 0.4616], ["O", 0.7539, 0.4366, 0.574], ["Si", 0.7222, 0.4041, 0.6741], ["O", 0.451, 0.4218, 0.853], ["O", 0.7495, 0.9199, 0.8768], ["Si", 0.014, 0.1145, 0.6112], ["O", 0.4054, 0.8633, 0.4544], ["O", 0.3883, 0.4286, 0.5522], ["Si", 0.3997, 0.5598, 0.5397], ["O", 0.0012, 0.8141, 0.8247], ["Si", 0.4466, 0.6409, 0.9037], ["Si", 0.3238, 0.3374, 0.6447], ["Si", 0.9086, 0.5616, 0.6401], ["Si", 0.9149, 0.375, 0.8059], ["O", 0.7267, 0.0292, 0.8061], ["O", 0.2511, 0.6411, 0.6749], ["O", 0.7217, 0.1432, 0.6741], ["O", 0.6003, 0.2379, 0.7267], ["O", 0.8819, 0.3283, 0.9802], ["Si", 0.3625, 0.2866, 0.9293], ["O", 0.6772, 0.6382, 0.7804], ["O", 0.0716, 0.1762, 0.5118], ["N", 0.6974, 0.1432, 0.8626], ["Si", 0.7849, 0.7684, 0.605], ["O", 0.1036, 0.0124, 0.6133], ["O", 0.2767, 0.7992, 0.5064], ["O", 0.4345, 0.5631, 0.494], ["O", 0.7028, 0.7162, 0.9049], ["O", 0.2202, 0.8048, 0.8365], ["O", 0.4756, 0.6328, 0.6744], ["O", 0.313, 0.9958, 0.5977], ["O", 0.3685, 0.9319, 0.9285], ["Si", 0.4827, 0.9439, 0.7821], ["O", 0.7686, 0.0178, 0.6162], ["O", 0.4954, 0.3238, 0.9207], ["Si", 0.9572, 0.6356, 0.7234], ["O", 0.9834, 0.661, 0.9501], ["O", 0.4045, 0.8232, 0.6904], ["O", 0.4502, 0.7594, 0.8781], ["O", 0.4283, 0.2073, 0.5326], ["O", 0.5717, 0.839, 0.7831], ["O", 0.0182, 0.9679, 0.4881], ["Si", 0.6462, 0.3996, 0.599], ["Si", 0.0375, 0.642, 0.4878], ["O", 0.9507, 0.1459, 0.9439], ["Si", 0.0605, 0.2276, 0.7588], ["O", 0.0863, 0.7052, 0.5256], ["O", 0.3385, 0.5696, 0.8914], ["O", 0.5827, 0.5102, 0.6158], ["O", 0.2291, 0.4634, 0.836], ["N", 0.9329, 0.0904, 0.5685], ["Si", 0.5599, 0.3196, 0.7627], ["Si", 0.5342, 0.7615, 0.569], ["O", 0.1169, 0.4259, 0.5607], ["O", 0.9464, 0.9709, 0.7734], ["Si", 0.3967, 0.8664, 0.5024], ["O", 0.4852, 0.6362, 0.5656], ["N", 0.9264, 0.0396, 0.8502], ["O", 0.1945, 0.8189, 0.5791], ["O", 0.5147, 0.0432, 0.5747], ["O", 0.7962, 0.8175, 0.7983], ["O", 0.804, 0.1393, 0.7454], ["O", 0.4058, 0.4418, 0.65], ["O", 0.141, 0.9865, 0.8096], ["Si", 0.7193, 0.0432, 0.4939], ["O", 0.9317, 0.5344, 0.5449], ["O", 0.0918, 0.6233, 0.826], ["O", 0.2782, 0.6199, 0.5481], ["O", 0.4564, 0.0055, 0.6533], ["Si", 0.1022, 0.746, 0.8459], ["O", 0.0965, 0.1267, 0.9994], ["O", 0.1048, 0.6695, 0.4483], ["Si", 0.3008, 0.3282, 0.7305], ["Si", 0.092, 0.628, 0.9248], ["Si", 0.4822, 0.0806, 0.5297], ["O", 0.2617, 0.4543, 0.722], ["O", 0.0101, 0.1324, 0.7274], ["Si", 0.4419, 0.9726, 0.6077], ["O", 0.477, 0.983, 0.7354], ["O", 0.9427, 0.3244, 0.5289], ["O", 0.9719, 0.3309, 0.7642], ["O", 0.3559, 0.921, 0.7964], ["O", 0.3829, 0.9953, 0.5153], ["N", 0.8282, 0.451, 0.4643], ["O", 0.9684, 0.9526, 0.9742], ["Si", 0.927, 0.8235, 0.7846], ["Si", 0.6885, 0.7723, 0.7745], ["O", 0.7786, 0.8646, 0.9543], ["O", 0.7388, 0.598, 0.5261], ["Si", 0.79, 0.0285, 0.851], ["O", 0.6855, 0.6356, 0.4555], ["Si", 0.1935, 0.9554, 0.5836], ["O", 0.1725, 0.0013, 0.5398], ["O", 0.0852, 0.5773, 0.7289], ["O", 0.7215, 0.7839, 0.7281], ["Si", 0.8413, 0.2284, 0.9493], ["Si", 0.8164, 0.0618, 0.658], ["O", 0.3204, 0.6579, 0.7386], ["Si", 0.83, 0.9921, 0.5744], ["Si", 0.9026, 0.0485, 0.7354], ["Si", 0.0198, 0.0442, 0.8162], ["O", 0.1996, 0.3801, 0.633], ["O", 0.6855, 0.3274, 0.6362], ["N", 0.5562, 0.5504, 0.9057], ["O", 0.9363, 0.121, 0.6493], ["N", 0.726, 0.154, 0.9643], ["O", 0.7847, 0.3288, 0.7061], ["O", 0.0833, 0.5198, 0.895], ["O", 0.7668, 0.5082, 0.9334], ["O", 0.4225, 0.3309, 0.7544], ["O", 0.3278, 0.3353, 0.9714], ["Si", 0.2845, 0.0332, 0.9129], ["O", 0.6456, 0.6303, 0.9763], ["N", 0.8432, 0.6384, 0.602], ["Si", 0.744, 0.8633, 0.6915], ["O", 0.6202, 0.9114, 0.682], ["O", 0.66, 0.3701, 0.8688], ["O", 0.8268, 0.2853, 0.9069], ["O", 0.194, 0.6025, 0.9547], ["Si", 0.7877, 0.5769, 0.482], ["O", 0.7755, 0.7975, 0.6511], ["Si", 0.2089, 0.7335, 0.5428], ["Si", 0.7549, 0.2719, 0.8673], ["Si", 0.7095, 0.8495, 0.9145], ["Si", 0.367, 0.6946, 0.6944], ["Si", 0.4596, 0.8405, 0.9173], ["Si", 0.0448, 0.0593, 0.9608], ["Si", 0.0905, 0.3794, 0.6058], ["Si", 0.4359, 0.3072, 0.566], ["O", 0.6418, 0.4311, 0.7637], ["O", 0.8311, 0.4792, 0.8001], ["O", 0.9023, 0.6594, 0.4796], ["O", 0.1898, 0.2635, 0.748], ["O", 0.5178, 0.047, 0.8101], ["O", 0.5689, 0.324, 0.571], ["Si", 0.5157, 0.5141, 0.6582], ["O", 0.1962, 0.076, 0.4634], ["Si", 0.2533, 0.9323, 0.8275]]}, "structure_after_r2scan": {"lattice_angstrom": [[12.012, 0.0, 0.0], [0.0, 12.012, 0.0], [0.0, 0.0, 33.95]], "sites_fractional": [["In", 0.9061, 0.0268, 0.4517], ["In", 0.2202, 0.2074, 0.437], ["In", 0.9656, 0.4764, 0.4332], ["In", 0.2317, 0.7708, 0.4387], ["In", 0.4961, 0.9964, 0.4434], ["In", 0.7531, 0.2885, 0.452], ["In", 0.5182, 0.5431, 0.4495], ["In", 0.7474, 0.7753, 0.4351], ["P", 0.1211, 0.3661, 0.4009], ["As", 0.3809, 0.1249, 0.3969], ["P", 0.107, 0.901, 0.4003], ["As", 0.3704, 0.634, 0.4018], ["P", 0.6111, 0.386, 0.4053], ["As", 0.8529, 0.1561, 0.3961], ["P", 0.6139, 0.8846, 0.394], ["As", 0.8776, 0.6405, 0.3917], ["In", 0.0058, 0.2476, 0.3518], ["In", 0.2423, 0.996, 0.3541], ["In", 0.0194, 0.7632, 0.353], ["In", 0.2498, 0.5021, 0.3555], ["In", 0.5087, 0.2576, 0.3547], ["In", 0.7464, 0.004, 0.3524], ["In", 0.4986, 0.7464, 0.3528], ["In", 0.7408, 0.5012, 0.3556], ["P", 0.125, 0.125, 0.3096], ["As", 0.375, 0.375, 0.3096], ["P", 0.125, 0.625, 0.3096], ["As", 0.375, 0.875, 0.3096], ["P", 0.625, 0.125, 0.3096], ["As", 0.875, 0.375, 0.3096], ["P", 0.625, 0.625, 0.3096], ["As", 0.875, 0.875, 0.3096], ["In", 0.004, 0.0, 0.2654], ["In", 0.246, 0.25, 0.2654], ["In", 0.004, 0.5, 0.2654], ["In", 0.246, 0.75, 0.2654], ["In", 0.504, 0.0, 0.2654], ["In", 0.746, 0.25, 0.2654], ["In", 0.504, 0.5, 0.2654], ["In", 0.746, 0.75, 0.2654], ["P", 0.125, 0.375, 0.2211], ["As", 0.375, 0.125, 0.2211], ["P", 0.125, 0.875, 0.2211], ["As", 0.375, 0.625, 0.2211], ["P", 0.625, 0.375, 0.2211], ["As", 0.875, 0.125, 0.2211], ["P", 0.625, 0.875, 0.2211], ["As", 0.875, 0.625, 0.2211], ["In", 0.004, 0.25, 0.1769], ["In", 0.246, 0.0, 0.1769], ["In", 0.004, 0.75, 0.1769], ["In", 0.246, 0.5, 0.1769], ["In", 0.504, 0.25, 0.1769], ["In", 0.746, 0.0, 0.1769], ["In", 0.504, 0.75, 0.1769], ["In", 0.746, 0.5, 0.1769], ["P", 0.125, 0.125, 0.1327], ["As", 0.375, 0.375, 0.1327], ["P", 0.125, 0.625, 0.1327], ["As", 0.375, 0.875, 0.1327], ["P", 0.625, 0.125, 0.1327], ["As", 0.875, 0.375, 0.1327], ["P", 0.625, 0.625, 0.1327], ["As", 0.875, 0.875, 0.1327], ["In", 0.0198, 0.9845, 0.0888], ["In", 0.2586, 0.2428, 0.086], ["In", 0.0017, 0.5095, 0.0889], ["In", 0.2499, 0.7429, 0.0868], ["In", 0.5067, 0.9973, 0.0864], ["In", 0.7424, 0.2503, 0.0897], ["In", 0.5097, 0.4927, 0.0867], ["In", 0.7439, 0.7497, 0.0878], ["P", 0.1287, 0.3808, 0.0492], ["As", 0.3995, 0.1274, 0.036], ["P", 0.1236, 0.8531, 0.0418], ["As", 0.3707, 0.6047, 0.0423], ["P", 0.6424, 0.3778, 0.0409], ["As", 0.8628, 0.0999, 0.056], ["P", 0.6308, 0.8768, 0.0411], ["As", 0.8771, 0.6328, 0.0426], ["In", 0.9905, 0.2456, 0.024], ["In", 0.2366, 0.0045, 0.0067], ["In", 0.9479, 0.7742, 0.9856], ["In", 0.2479, 0.4701, 0.9953], ["In", 0.5831, 0.2226, 0.9932], ["In", 0.7761, 0.9926, 0.994], ["In", 0.5238, 0.7194, 0.007], ["In", 0.7945, 0.4802, 0.9954], ["O", 0.5786, 0.864, 0.9367], ["Si", 0.6612, 0.5849, 0.9339], ["Si", 0.7276, 0.506, 0.7738], ["O", 0.8483, 0.8482, 0.587], ["N", 0.0422, 0.2318, 0.6023], ["O", 0.5718, 0.219, 0.8074], ["Si", 0.801, 0.5407, 0.5702], ["O", 0.7329, 0.9953, 0.5454], ["Si", 0.3114, 0.4405, 0.8728], ["Si", 0.0046, 0.427, 0.5373], ["O", 0.3633, 0.2577, 0.6135], ["O", 0.8195, 0.2655, 0.8326], ["O", 0.8217, 0.5412, 0.7395], ["Si", 0.0859, 0.4829, 0.8541], ["O", 0.8046, 0.4698, 0.6631], ["O", 0.9412, 0.6271, 0.6814], ["O", 0.4931, 0.8015, 0.5308], ["N", 0.1659, 0.0074, 0.9453], ["O", 0.0504, 0.4899, 0.4967], ["O", 0.2706, 0.9955, 0.8704], ["Si", 0.5344, 0.4008, 0.8918], ["O", 0.3041, 0.2536, 0.693], ["O", 0.457, 0.8286, 0.6062], ["N", 0.9431, 0.7364, 0.7538], ["Si", 0.1987, 0.5616, 0.725], ["O", 0.3394, 0.145, 0.9258], ["Si", 0.9818, 0.1985, 0.5564], ["N", 0.5646, 0.0522, 0.4987], ["O", 0.0352, 0.1485, 0.8081], ["O", 0.9942, 0.4592, 0.6298], ["O", 0.6528, 0.7511, 0.5871], ["Si", 0.4709, 0.9121, 0.6989], ["O", 0.6037, 0.4583, 0.697], ["O", 0.4258, 0.7103, 0.9481], ["Si", 0.1104, 0.0448, 0.5068], ["O", 0.9988, 0.3935, 0.8391], ["Si", 0.7125, 0.1928, 0.7224], ["O", 0.7782, 0.1401, 0.4865], ["N", 0.8266, 0.9525, 0.7037], ["O", 0.2775, 0.3509, 0.9062], ["Si", 0.6101, 0.0981, 0.8255], ["O", 0.0748, 0.7125, 0.9018], ["O", 0.7592, 0.9331, 0.4707], ["O", 0.7429, 0.4249, 0.5824], ["Si", 0.7141, 0.3913, 0.6817], ["O", 0.4354, 0.4043, 0.8583], ["O", 0.7335, 0.9061, 0.8855], ["Si", 0.0035, 0.1014, 0.6187], ["O", 0.3972, 0.8572, 0.4609], ["O", 0.3774, 0.4182, 0.5596], ["Si", 0.3898, 0.5482, 0.5456], ["O", 0.9783, 0.794, 0.8336], ["Si", 0.4357, 0.6325, 0.9053], ["Si", 0.3147, 0.3234, 0.6522], ["Si", 0.9, 0.5487, 0.6464], ["Si", 0.898, 0.3559, 0.811], ["O", 0.7092, 0.0085, 0.8135], ["O", 0.2357, 0.6196, 0.6814], ["O", 0.7116, 0.1293, 0.6808], ["O", 0.5851, 0.2184, 0.7336], ["O", 0.8787, 0.321, 0.9827], ["Si", 0.3543, 0.2773, 0.9354], ["O", 0.659, 0.6174, 0.7869], ["O", 0.0628, 0.1666, 0.5198], ["N", 0.6797, 0.1254, 0.8695], ["Si", 0.7723, 0.7552, 0.6111], ["O", 0.0923, 0.9983, 0.62], ["O", 0.2683, 0.7885, 0.513], ["O", 0.4276, 0.5488, 0.5001], ["O", 0.7008, 0.6962, 0.9097], ["O", 0.1993, 0.7884, 0.8478], ["O", 0.4608, 0.6176, 0.6839], ["O", 0.3007, 0.9838, 0.6042], ["O", 0.3718, 0.928, 0.9323], ["Si", 0.4637, 0.9212, 0.789], ["O", 0.7572, 0.0043, 0.6233], ["O", 0.488, 0.3123, 0.9269], ["Si", 0.9403, 0.6181, 0.7305], ["O", 0.9634, 0.6235, 0.9573], ["O", 0.3839, 0.8068, 0.6979], ["O", 0.4526, 0.7539, 0.8818], ["O", 0.4167, 0.1967, 0.5401], ["O", 0.5527, 0.8163, 0.7898], ["O", 0.011, 0.966, 0.4912], ["Si", 0.6341, 0.389, 0.607], ["Si", 0.0317, 0.6308, 0.4938], ["O", 0.9512, 0.1419, 0.9485], ["Si", 0.0453, 0.2068, 0.7656], ["O", 0.0765, 0.6939, 0.5323], ["O", 0.326, 0.5667, 0.8913], ["O", 0.5702, 0.4992, 0.6242], ["O", 0.2115, 0.4406, 0.8419], ["N", 0.9217, 0.0796, 0.5763], ["Si", 0.5421, 0.2981, 0.7696], ["Si", 0.5228, 0.7498, 0.5749], ["O", 0.1083, 0.4105, 0.5669], ["O", 0.9257, 0.9523, 0.7816], ["Si", 0.3869, 0.8566, 0.5085], ["O", 0.4741, 0.6244, 0.5722], ["N", 0.9106, 0.0222, 0.8586], ["O", 0.1852, 0.806, 0.5858], ["O", 0.5028, 0.0337, 0.5825], ["O", 0.7757, 0.796, 0.8063], ["O", 0.7868, 0.1215, 0.7531], ["O", 0.4007, 0.422, 0.6619], ["O", 0.1206, 0.9648, 0.8172], ["Si", 0.7044, 0.0308, 0.5009], ["O", 0.9237, 0.5208, 0.553], ["O", 0.0755, 0.6044, 0.8344], ["O", 0.2683, 0.608, 0.5542], ["O", 0.4401, 0.9897, 0.6607], ["Si", 0.0804, 0.7273, 0.854], ["O", 0.0933, 0.1154, 0.0042], ["O", 0.1011, 0.6603, 0.4551], ["Si", 0.284, 0.3085, 0.7371], ["Si", 0.074, 0.6026, 0.9309], ["Si", 0.4698, 0.0701, 0.5372], ["O", 0.2438, 0.435, 0.7302], ["O", 0.9938, 0.1107, 0.7352], ["Si", 0.4294, 0.9603, 0.6143], ["O", 0.4582, 0.9641, 0.743], ["O", 0.9315, 0.3125, 0.5367], ["O", 0.9586, 0.3118, 0.7703], ["O", 0.3368, 0.8958, 0.8034], ["O", 0.3717, 0.9831, 0.5238], ["N", 0.8244, 0.4395, 0.4698], ["O", 0.9607, 0.9477, 0.9781], ["Si", 0.9067, 0.8031, 0.7926], ["Si", 0.6705, 0.7514, 0.7807], ["O", 0.7836, 0.8404, 0.9606], ["O", 0.7317, 0.5817, 0.5317], ["Si", 0.7744, 0.0117, 0.8577], ["O", 0.6808, 0.627, 0.4614], ["Si", 0.1817, 0.9427, 0.5896], ["O", 0.1583, 0.9871, 0.5458], ["O", 0.068, 0.5585, 0.7358], ["O", 0.7067, 0.7658, 0.7348], ["Si", 0.838, 0.2199, 0.952], ["Si", 0.8053, 0.0461, 0.665], ["O", 0.2998, 0.6405, 0.7457], ["Si", 0.8186, 0.9808, 0.5812], ["Si", 0.8844, 0.0296, 0.7428], ["Si", 0.9995, 0.0249, 0.8228], ["O", 0.1926, 0.3701, 0.6399], ["O", 0.6695, 0.3161, 0.6447], ["N", 0.5416, 0.5377, 0.9095], ["O", 0.9265, 0.1033, 0.6573], ["N", 0.7249, 0.1468, 0.9697], ["O", 0.7694, 0.3136, 0.7148], ["O", 0.0706, 0.4947, 0.9015], ["O", 0.7477, 0.4848, 0.9378], ["O", 0.405, 0.3105, 0.7616], ["O", 0.3258, 0.32, 0.9792], ["Si", 0.2792, 0.0228, 0.9169], ["O", 0.6366, 0.6191, 0.9798], ["N", 0.8304, 0.6249, 0.6091], ["Si", 0.7266, 0.8464, 0.6982], ["O", 0.6018, 0.8934, 0.6903], ["O", 0.6467, 0.354, 0.8735], ["O", 0.8183, 0.271, 0.9092], ["O", 0.1804, 0.5875, 0.9596], ["Si", 0.782, 0.5652, 0.4874], ["O", 0.7583, 0.7835, 0.6573], ["Si", 0.1999, 0.7224, 0.5487], ["Si", 0.7396, 0.2537, 0.8712], ["Si", 0.7057, 0.8268, 0.9216], ["Si", 0.3485, 0.6771, 0.7017], ["Si", 0.4554, 0.8285, 0.9226], ["Si", 0.0421, 0.0509, 0.9645], ["Si", 0.0835, 0.3683, 0.6125], ["Si", 0.425, 0.2969, 0.573], ["O", 0.6239, 0.4093, 0.7721], ["O", 0.8146, 0.4609, 0.8064], ["O", 0.8964, 0.6472, 0.4859], ["O", 0.1749, 0.242, 0.7556], ["O", 0.4999, 0.0208, 0.8188], ["O", 0.5577, 0.3139, 0.5787], ["Si", 0.5069, 0.5016, 0.6671], ["O", 0.1987, 0.0747, 0.4722], ["Si", 0.2345, 0.9126, 0.8342]]}, "definitions": "The barrier for holes is the channel's valence edge less the insulator's, and that for electrons is the insulator's conduction edge less the channel's. By our own rule, the glass's valence edge passes over one filled level for every 20 anions, which in oxides usually puts it 0.2 to 0.7 eV under the highest, and with nitrogen can put it further. Its conduction edge passes over up to as many empty levels that are spread over fewer than ten atoms.", "run_times": ["r²SCAN and HSE06 on the channel's crystal in our DFT code (8 atoms): 118 s on 16 vCPUs (AMD EPYC).", "melt, quench and vibrations of the glass with PET-MAD, 6 runs (119 atoms): 1,652 to 2,579 s each on 4 vCPUs (AMD EPYC).", "r²SCAN relaxation of the glass in our DFT code, 6 runs (119 atoms): 101 to 241 s each on 16 vCPUs (AMD EPYC, Intel Xeon).", "levels of the glass in our DFT code, once with HSE06 and twice with dielectric-dependent PBE0, 6 runs (119 atoms): 208 to 285 s each on 16 vCPUs (AMD EPYC).", "melt and quench of the insulator on the channel with PET-MAD, 10 runs (268 atoms): 593 to 1,641 s each on 16 vCPUs (AMD EPYC, Intel Xeon).", "r²SCAN relaxation of the stack in our DFT code, 10 runs (268 atoms): 239 to 517 s each on 16 vCPUs (AMD EPYC, Intel Xeon)."]}